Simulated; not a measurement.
{"formula": "La3AsO3", "space_group": "C2/m", "property": "surface energy and band edges", "of": {"face": "(1 0 -2)", "termination": "LaO3, with La at 0.45 Å beneath it as cut"}, "method": {"name": "r²SCAN on a slab, with HSE06 for the band edges that are marked so", "program": "dft", "known_error": "In our tests on ten faces, ionisation energies were on average 0.4 eV off in HSE06 and 0.8 in r²SCAN, and up to 1.1 and 1.7 too low (MgO), and seven faces' affinities 0.3 and 0.4 eV off on average, and up to 0.9 and 1.2; the surface energy is untested."}, "notes": ["The band edges given are the crystal's own.", "The surface stress is rough: in our test on one face of a metal, it went from 0.8 to 1.9 N/m with the mesh and the thickness.", "The slab is bare and stoichiometric. A learned potential (PET-OMat) chose its cut and starting positions, from which r²SCAN relaxed it, with its middle held. A reconstruction may have been missed.", "The remaining notes are on the crystal's structure and ground state.", "The gap in r²SCAN is typically 20 to 30% too narrow, by our tests."], "caution": "Some of these results are doubtful; see the notes after them.", "values": {"surface_energy_J_per_m2": 0.81, "ionisation_energy_eV": 2.78, "electron_affinity_eV": 1.46, "ionisation_energy_hse06_eV": 2.87, "electron_affinity_hse06_eV": 1.18, "work_function_eV": 2.45, "gap_at_face_eV": 0.0, "tensile_surface_stress_averaged_over_directions_N_per_m": 1.6, "outer_atoms_move_out_from_slab_middle_A": {"O": {"least": -0.22, "greatest": 0.08}, "La": -0.24}}, "structure": {"cell": {"a": 13.771, "b": 4.002, "c": 12.224, "beta": 118.62}, "sites": [["La", "4i", 0.1158, 0, 0.4491], ["La", "4i", 0.1271, 0, 0.8874], ["La", "4i", 0.3405, 0, 0.7902], ["As", "4i", 0.3749, 0, 0.317], ["O", "4i", 0.0657, 0, 0.2082], ["O", "4i", 0.3114, 0, 0.587], ["O", "4i", 0.3384, 0, 0.9902]], "relaxed_in": "r²SCAN", "starting_structure": "a calculated one from the Open Quantum Materials Database", "slab": {"atoms": 84, "thickness_A": 18.3, "surface_cell": {"a": 4.0, "b": 24.19, "gamma": 90.0}}}, "ground_state": {"method": "r²SCAN", "program": "dft", "energy_above_hull_meV_per_atom": 26, "magnetic_order": "none"}, "notes_on_the_results": {"notes": ["The face has states of its own at the Fermi level. Moments or a larger reconstruction could open a gap and lower the energy.", "HSE06 was run on a mesh that is coarse for a slab with no gap, so its band edges are less sure.", "The surface stress isn't converged with thickness: a thinner slab gives 1.3 N/m.", "The cut breaks 8.3 La–As (3.19 to 3.44 Å) and 6.2 La–O (2.32 to 2.68 Å) bonds per nm², besides 9.3 La–La (3.82 to 3.94 Å) contacts, for the two new faces together."]}, "run_times": {"this_property": ["The learned potential PET-OMat, first guess at the structure, which DFT may not use (14 atoms): 11 s on 4 vCPUs (AMD EPYC).", "The learned potential PET-OMat, screening and relaxations of candidate slabs, 3 runs (at most 128 atoms): from 31 s (1 face) to 6.0 min (17 faces) on 16 vCPUs (AMD EPYC), summing to 8.0 min.", "r²SCAN relaxation in a fixed cell, 7 runs (cell with vacuum): from 11 s (14 atoms, 16 k-points, 5 steps) to 3.9 min (84 atoms, 18 k-points, 7 steps) on 16 vCPUs (Intel Xeon), summing to 8.7 min.", "r²SCAN single point, 6 runs: from 23 s (28 atoms, 3 k-points, cell with vacuum) to 81 s (28 atoms, 10 k-points, cell with vacuum) on 4 vCPUs (Intel Xeon), summing to 5.0 min.", "r²SCAN single point, 6 runs: from 23 s (56 atoms, 5 k-points, cell with vacuum) to 6.5 min (84 atoms, 42 k-points, cell with vacuum) on 16 vCPUs (Intel Xeon), summing to 12 min.", "r²SCAN single point with band energies, 3 runs (cell with vacuum): from 47 s (42 atoms, 10 k-points, bands at 21 k-points) to 8.4 min (84 atoms, 42 k-points, bands at 15 k-points) on 16 vCPUs (Intel Xeon), summing to 10 min.", "r²SCAN single point with band energies, 2 runs (14 atoms, bands at 1 k-point): 16 s (30 k-points) and 19 s (54 k-points) on 4 vCPUs (Intel Xeon).", "HSE06 single point with band energies (14 atoms, 54 k-points, bands at 1 k-point): 49 s on 16 vCPUs (Intel Xeon).", "HSE06 single point, 3 runs (cell with vacuum): from 28 s (28 atoms, 3 k-points) to 5.5 min (56 atoms, 5 k-points) on 16 vCPUs (Intel Xeon), summing to 6.7 min.", "Together these used 13 vCPU-hours.", "These runs were for 3 cuts of its faces together."]}}